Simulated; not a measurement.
{"formula": "InGaBr4", "space_group": "P2/c", "property": "lattice thermal conductivity", "of": {"temperature_K": 600}, "method": {"name": "the phonons' Boltzmann equation by relaxation times, with three-phonon and isotope scattering, and wave-like tunnelling between branches, on forces from r²SCAN+rVV10", "program": "The DFT code and phono3py 4.13, with our own scripts for the force constants", "known_error": "In our tests near 300 K, some in PBEsol, crystals that were too anharmonic for this method or had imaginary modes came out at 0.3 to 4 times the measured value."}, "notes": ["The crystal is taken as perfectly ordered, and any mixing of its elements on one kind of site, as in a solid solution, would usually lower the conductivity, and greatly if their masses differ widely.", "An element's sites are numbered in the order in which the structure lists them.", "Wavevectors q are in the reciprocal axes of the conventional cell.", "The remaining notes are on the crystal's structure and ground state.", "The gap of a halide in r²SCAN+rVV10 is typically 25 to 35% too narrow, by our tests."], "caution": "Some of these results are doubtful; see the notes after them.", "structure": {"cell": {"a": 8.679, "b": 7.332, "c": 13.027, "beta": 106.3}, "sites": [["In", "2e", 0, 0.0888, 0.25], ["In", "2f", 0.5, 0.6211, 0.25], ["Ga", "4g", 0.2843, 0.2127, 0.047], ["Br", "4g", 0.1531, 0.4267, 0.1264], ["Br", "4g", 0.1993, 0.2622, 0.8612], ["Br", "4g", 0.21, 0.0798, 0.5858], ["Br", "4g", 0.4394, 0.2598, 0.3921]], "relaxed_in": "r²SCAN+rVV10", "starting_structure": "a calculated one from the Materials Project"}, "values": {"conductivity_W_per_m_K": null}, "ground_state": {"method": "r²SCAN+rVV10", "program": "dft", "energy_above_hull_meV_per_atom": 0, "magnetic_order": "none"}, "notes_on_the_results": {"notes": ["The conductivity isn't settled, since the fitted force constants give imaginary phonons, among them one of 7i cm⁻¹ at q = (0, 1/6, 0) (in the Brillouin zone of P2/c), with 49% of its kinetic energy on In (37% on In1 and 13% on In2) and 44% on Br (14% on Br2 and 11% on Br3), which may be the fit's error or a real instability.", "With the imaginary modes simply left out, phono3py gives 0.18 W/(m K) at 600 K, as a mean over directions, with principal values from 0.17 to 0.19. That is by relaxation times and tunnelling, and without four-phonon scattering. It may be far off, and counts as no value. In our test in DFT, five real crystals with modes of up to 110i cm⁻¹ came out at 0.3 to 1.9 times their measured conductivities.", "Its harmonic spectrum, by frozen waves, leaves it unsettled whether any mode is imaginary. The lowest came out at 7i cm⁻¹ at q = (0, 1/4, 0)."]}, "run_times": {"this_property": ["Drawing of randomly displaced supercells: 2 s on 4 vCPUs (AMD EPYC).", "r²SCAN+rVV10 single point, 74 runs: from 7 s (96 atoms, 1 k-point) to 26 s (120 atoms, 2 k-points) on 16 vCPUs (AMD EPYC), summing to 19 min.", "r²SCAN DFPT permittivity and Born charges with their ground state (24 atoms, 12 k-points, further k-points of its own for the field's response): 4 s on one H100 GPU.", "phono3py, harmonic phonons, after a fit of force constants to given forces (24 atoms, 245 q-points): 2.3 min on 16 vCPUs (AMD EPYC).", "phono3py, phonon Boltzmann transport by relaxation times with three-phonon scattering, after a fit of force constants to given forces (24 atoms, 245 q-points): 4.6 min on 16 vCPUs (AMD EPYC).", "Together these used 6.8 vCPU-hours and 4 s of an H100."]}}